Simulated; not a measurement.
{"material": "Fm-3m LaSb(100) on Pm-3m YbPd(110)", "family": "joints between two conductors", "design": {"substrate": "YbPd", "film": "LaSb", "fit": 1}, "method": "One abrupt interface between two stoichiometric slabs in vacuum, at 0 K, with the film strained to the substrate. Indices are on the axes of each space group's standard setting. Each crystal was relaxed beforehand in r²SCAN+rVV10 in VASP. The learned potential PET-MAD ranked its faces and endings, and with D3 chose the arrangement, and but for magnetic metals and some other magnets set the film's thinning and inner displacements and each slab's far face, which DFT holds as they are. r²SCAN+rVV10 in our DFT code (PAW, 480 eV, dipole correction) relaxed up to 6 Å on each side of the interface, and the same atoms of each slab alone, for up to three pairs of endings. The values are those of the pair with the highest work of separation less the cost of its two cuts, which is the potential's less what the bare slabs gain in DFT.", "check_against_measurements": {"summary": "The works were compared with published values for 30 pairs. The 6 pairs of solid elements, whose values rest on estimated surface energies, were 0.27 J/m² off (root mean square), but the 24 of a metal on a carbide, nitride or boride, mostly measured as liquid drops and then raised by 28% (the median by which the solid metals' calculated surface energies exceed their liquids' measured surface tensions), were 1.3 J/m² too high on average, and their differences hardly beat predicting none (1.15 against 1.26 J/m²). The work functions of 41 faces, nearly all of elements, were 0.31 eV off, and 0.11 eV too low on average. Works between other compounds, and the distance, are unchecked. About a fifth of the library was added after this comparison: most of its magnets, ordered alloys and semimetals, every crystal of over 24 atoms, and those with Pr, Nd or a noble gas.", "properties": {"work of separation": {"bar": "missed, with an error in a change of 1.18 J/m², against a bar of 0.45 and 1.44 for predicting no change", "least_change_taken_as_resolved": "1.45 J/m²"}, "contact potential": {"bar": "missed, with an error in a change of 0.41 eV, against a bar of 0.30 and 0.82 for predicting no change", "least_change_taken_as_resolved": "0.45 eV"}}}, "warnings": ["Nothing tests how far the two crystals would react in time, or whether this interface could be grown. Other faces, endings or oxygen contents can give very different values."], "caution": "Some of these results are doubtful; see the notes after them.", "substrate": {"formula": "YbPd", "space_group": "Pm-3m", "lattice_lengths_A": [3.39, 3.39, 3.39], "face": "(110)", "cells_in_the_ending": 1, "outer_planes_before_relaxing": "YbPd, YbPd at 2.4 Å", "on_the_relaxed_bare_face": "each element's outermost atom lies at a depth of 0.0 Å for Yb and 0.3 Å for Pd", "bare_work_function_eV": 3.27}, "film": {"formula": "LaSb", "space_group": "Fm-3m", "lattice_lengths_A": [6.539, 6.539, 6.539], "face": "(100)", "cells_in_the_ending": 1, "outer_planes_before_relaxing": "LaSb, LaSb at 3.3 Å", "on_the_relaxed_bare_face": "each element's outermost atom lies at a depth of 0.0 Å for Sb and 0.1 Å for La", "note": "The lattice lengths are the unstrained crystal's, and the bare levels the strained film's.", "bare_work_function_eV": 3.9}, "fit": "3 cells of LaSb(100) on 4 of YbPd(110), with [001] along [001], in 65.0 Å² and 64 atoms; the film is strained by +3.7% and −2.2% in the plane and +0.1% along its normal", "values": {"work_of_separation_J_per_m2": 1.4, "shortest_distance_across_A": 2.7, "contact_potential_eV": 0.63}, "standard_errors": {}, "definitions": {"work_of_separation_J_per_m2": "The energy to part the interface into two relaxed slabs, with the film still strained.", "shortest_distance_across_A": "The shortest distance between an atom of the substrate and one of the film.", "contact_potential_eV": "The film's work function less the substrate's, on the bare faces that join."}, "search": ["the learned potential PET-MAD, with D3's dispersion, relaxed 32 placings, and has a work of separation of 1.35 J/m² for this one", "YbPd ends, before relaxing and in one cell of its face, in YbPd, YbPd at 2.4 Å", "LaSb ends, before relaxing and in one cell of its face, in LaSb, LaSb at 3.3 Å", "the potential has no spin, and was given Ca in place of Yb"], "other_endings": [], "bonding": "shortest distance across 2.70 Å (Sb–Pd, the film's atom first); contacts within 1.17 times their covalent radii and 0.7 Å of both atoms' shortest: Sb–Pd 4.6 per nm² at 2.70–3.08 Å, La–Pd 4.6 per nm² at 3.11–3.21 Å, Sb–Yb 6.2 per nm² at 3.24–3.28 Å, La–Yb 6.2 per nm² at 3.52–3.57 Å", "structure": {"cell_A": [[-6.78, 0.0, 0.0], [-3.39, -9.588, 0.0], [0.0, 0.0, 35.84]], "symbols": "Yb Pd Yb Pd Yb Pd Yb Pd Yb Pd Yb Pd Yb Pd Yb Pd Yb Pd Yb Pd Yb Pd Yb Pd Yb Pd Yb Pd Yb Pd Yb Pd Yb Pd Yb Pd Yb Pd Yb Pd La Sb La Sb La Sb La Sb La Sb La Sb La Sb La Sb La Sb La Sb La Sb La Sb", "substrate_atoms": 40, "positions_from_the_learned_potential_A": [[-6.78, -4.79, 6.5], [-5.09, -2.4, 6.94], [-6.78, -2.39, 9.24], [-5.09, -4.79, 9.03], [-6.78, -4.79, 11.7], [-5.08, -2.4, 11.7], [-6.78, -2.37, 14.3], [-5.09, -4.8, 14.23], [-6.76, -4.79, 16.73], [-5.09, -2.35, 16.96], [-3.39, -4.79, 6.5], [-1.7, -2.4, 6.94], [-3.39, -2.39, 9.24], [-1.7, -4.79, 9.03], [-3.39, -4.79, 11.7], [-1.69, -2.4, 11.7], [-3.39, -2.43, 14.3], [-8.47, -4.8, 14.28], [-3.42, -4.92, 16.77], [-1.7, -2.45, 16.96], [-6.78, -9.59, 6.5], [-5.09, -7.19, 6.94], [-6.78, -7.19, 9.24], [-5.09, -9.59, 9.03], [-3.39, 0.0, 11.7], [-5.08, -7.19, 11.7], [-6.79, -7.19, 14.08], [-5.09, -9.58, 14.22], [-3.36, -0.02, 16.72], [-5.2, -7.19, 16.4], [-3.39, -9.59, 6.5], [-8.48, -7.19, 6.94], [-3.39, -7.19, 9.24], [-8.48, -9.59, 9.03], [0.0, 0.0, 11.7], [-8.47, -7.19, 11.7], [-3.37, -7.19, 14.14], [-8.47, -9.59, 14.28], [-3.43, -9.47, 16.77], [-8.35, -7.22, 16.54], [-8.56, -7.16, 29.17], [-5.17, -7.16, 29.34], [-5.16, -7.17, 26.06], [-8.56, -7.17, 26.02], [-8.56, -7.16, 22.77], [-5.17, -7.16, 22.73], [-5.2, -7.16, 19.49], [-8.6, -7.15, 19.21], [-1.78, -0.77, 29.17], [-5.17, -0.77, 29.34], [-5.16, -0.77, 26.06], [-1.78, -0.77, 26.02], [-1.76, -0.74, 22.79], [-5.16, -0.77, 22.85], [-5.14, -0.82, 19.78], [-1.74, -0.77, 19.42], [-5.17, -3.97, 29.17], [-1.78, -3.97, 29.34], [-1.77, -3.97, 26.06], [-5.17, -3.97, 26.02], [-5.16, -3.99, 22.79], [-1.77, -3.96, 22.85], [-1.76, -3.9, 19.77], [-5.13, -3.96, 19.41]], "relaxed_positions_A": [[-6.78, -4.79, 6.5], [-5.09, -2.4, 6.94], [-6.78, -2.39, 9.24], [-5.09, -4.79, 9.03], [-6.78, -4.79, 11.7], [-5.08, -2.4, 11.7], [-6.78, -2.39, 14.25], [-5.09, -4.8, 14.2], [-6.76, -4.83, 16.67], [-5.1, -2.35, 16.82], [-3.39, -4.79, 6.5], [-1.7, -2.4, 6.94], [-3.39, -2.39, 9.24], [-1.7, -4.79, 9.03], [-3.39, -4.79, 11.7], [-1.69, -2.4, 11.7], [-3.4, -2.41, 14.25], [-8.48, -4.8, 14.23], [-3.43, -4.86, 16.69], [-1.71, -2.45, 16.8], [-6.78, -9.59, 6.5], [-5.09, -7.19, 6.94], [-6.78, -7.19, 9.24], [-5.09, -9.59, 9.03], [-3.39, 0.0, 11.7], [-5.08, -7.19, 11.7], [-6.81, -7.19, 14.08], [-5.09, -9.59, 14.19], [-3.37, 0.02, 16.67], [-5.12, -7.19, 16.35], [-3.39, -9.59, 6.5], [-8.48, -7.19, 6.94], [-3.39, -7.19, 9.24], [-8.48, -9.59, 9.03], [0.0, 0.0, 11.7], [-8.47, -7.19, 11.7], [-3.37, -7.2, 14.09], [-8.48, -9.59, 14.24], [-3.44, -9.54, 16.68], [-8.46, -7.22, 16.51], [-8.53, -7.15, 29.11], [-5.14, -7.15, 29.27], [-5.13, -7.15, 25.99], [-8.54, -7.15, 25.95], [-8.53, -7.15, 22.69], [-5.14, -7.15, 22.69], [-5.15, -7.15, 19.45], [-8.54, -7.14, 19.21], [-1.75, -0.75, 29.11], [-5.14, -0.76, 29.27], [-5.13, -0.76, 25.99], [-1.76, -0.76, 25.95], [-1.75, -0.75, 22.71], [-5.14, -0.76, 22.77], [-5.13, -0.81, 19.64], [-1.73, -0.74, 19.36], [-5.14, -3.95, 29.11], [-1.75, -3.95, 29.27], [-1.74, -3.95, 25.99], [-5.15, -3.95, 25.95], [-5.14, -3.97, 22.71], [-1.75, -3.95, 22.76], [-1.74, -3.89, 19.64], [-5.13, -3.98, 19.35]], "largest_force_eV_per_A": 0.023}, "notes_on_the_results": {"warnings": ["LaSb has few states at its Fermi level, which its faces, strain or doping can therefore move, and it's calculated without spin–orbit coupling."]}, "run_times": ["structure search with the learned potential PET-MAD and D3 (64 atoms): 55 s on 16 vCPUs (Intel Xeon).", "r²SCAN+rVV10 relaxation of a slab in our DFT code, 2 runs (40 to 64 atoms): 482 to 898 s each on 16 vCPUs (AMD EPYC).", "r²SCAN+rVV10 single point of a slab in our DFT code (64 atoms): 1,451 s on 60 vCPUs (Intel Xeon).", "r²SCAN+rVV10 single point of a slab in our DFT code (40 atoms): 691 s on 16 vCPUs (AMD EPYC).", "r²SCAN+rVV10 relaxation of a slab in our DFT code (24 atoms): 20 s on 16 vCPUs (AMD EPYC).", "r²SCAN+rVV10 single point of a slab in our DFT code (24 atoms): 76 s on 16 vCPUs (AMD EPYC)."]}